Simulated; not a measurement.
{"material": "Ni(111) on Li₂CO₃(001) (zabuyelite structure)", "family": "metal films on oxides and halides", "design": {"metal": "Ni(111)", "substrate": "Li2CO3(001)"}, "interface": "Ni(111) on Li₂CO₃(001) (zabuyelite structure)", "metal_structure": "fcc", "model": "A clean film on a clean face, at 0 K. It is strained to a common cell with at least six of its atoms to a layer, and never to a smaller one or a multiple of that, even where the two lattices match, so it usually meets the face at many different sites. The work of adhesion is the work to part them, or twice the metal's surface energy if that is less. The contact angle follows from it by the Young–Dupré equation.", "method": "r²SCAN+rVV10 with PAW at 450 eV, in the DFT code. The learned potential PET-MAD searched for the face's reconstruction and the film's placing, and DFT relaxed the lowest that it found, with the ceramic's lower half held and the film's outer layers rigid. There is no dipole correction. Each material's crystal and surface energy, and an insulator's band edges, were calculated once beforehand, and aren't among this design's timed runs.", "check_against_measurements": {"summary": "The work of adhesion was compared with published wetting, mostly read at second hand (Harding 1970, Ogino 1973, Li 1992, Gladkikh 2015, and others). Nearly all is of liquid drops, whose works were divided by 0.78, the median ratio of the liquids' measured tensions to the calculated surface energies. On 46 pairs, changes were 0.73 J/m² off, against 0.84 for predicting none, but changes of substrate alone were no better than predicting none, and Fe, Co and Ni on silica came out about 1 J/m² too low. So the least change is supported only for a change of metal. A single contact angle, fitted to all pairs, does better, at 0.60. Pairs that reacted in the laboratory were left out, though some are allowed here, such as Ti on MgO. The angle was not scored, and the height and the barrier are unchecked. Three pairs that were found later, on Y₂O₃ and BaTiO₃, were missed by 0.4 to 0.6 J/m², and leave those figures nearly as they are. Only 16 of the listed crystals were compared, so the rest are unchecked, as are films of Sb, Bi and compounds.", "properties": {"work of adhesion": {"bar": "missed, with an error in a change of 0.73 J/m² where at most 0.45 was allowed, and 73% of signs right where 80% were needed", "least_change_taken_as_resolved": "0.8 J/m²"}}, "failed": {"a work of adhesion's change between two substrates": "an error in a change of 0.68 J/m², against a bar of 0.45 and 0.60 for predicting no change"}}, "known_limit": "The work to part is the strained film's, while the metal's surface energy is the unstrained one. The contact angle, the cap on the work of adhesion and any interface energy therefore mix the two, and may be biased where the strain changes the film's area by over 5%, as it does in this cell. The size of that bias wasn't calculated.", "warnings": ["The pair was screened for reactions by a potential with no spin, which can miss this metal's."], "work_of_adhesion_J_per_m2": 0.46, "work_to_part_J_per_m2": 0.46, "work_to_part_before_sides_relax_J_per_m2": 0.6, "work_to_part_by_PET_MAD_J_per_m2": 0.25, "given_back_as_sides_relax_J_per_m2": {"film": 0.08, "ceramic": 0.06}, "contact_angle_degrees": 145, "metal_surface_energy_J_per_m2": 2.47, "ceramic_surface_energy_mean_of_both_faces_J_per_m2": 0.36, "first_layer_above_highest_ceramic_atom_angstrom": 2.48, "first_layer_to_nearest_ceramic_atom": {"Ni–Li": {"least_angstrom": 2.74, "mean_angstrom": 3.21, "film_atoms": 13, "film_atoms_near_the_least": 5, "near_means_within_angstrom": 0.35}, "Ni–O": {"least_angstrom": 2.09, "mean_angstrom": 3.19, "film_atoms": 13, "film_atoms_near_the_least": 1, "near_means_within_angstrom": 0.35}, "Ni–C": {"least_angstrom": 2.85, "mean_angstrom": 3.56, "film_atoms": 13, "film_atoms_near_the_least": 2, "near_means_within_angstrom": 0.35}}, "in_the_top_angstrom_of_a_cell_of_the_bare_face": "3 O, 2 Li and 1 C", "area_angstrom2": 61.8, "film_principal_strains": [-0.0277, -0.06], "angle_as_laid_between_film_shortest_in_plane_bond_and_face_shortest_repeat_degrees": 16.2, "k_mesh": [4, 4, 1], "electron_barrier_with_HSE06_edges_eV": 4.3, "ceramic_HSE06_gap_on_its_mesh_eV": 7.21, "barrier_range_over_the_middle_atoms_eV": 0.18, "barrier_definition": "The bulk's HSE06 conduction edge, lined up on the electrostatic potential at the slab's middle atoms, less the slab's r²SCAN+rVV10 Fermi level. The range is the span of those atoms' line-ups. That span is between single sites of a thin, relaxed slab, and isn't the mean's error. In 173 test designs the innermost atoms alone moved the mean by at most about 0.25 eV.", "bulk_HSE06_and_r2SCAN_edges_seconds_on_16_CPUs": 14, "crystals": ["Li₂CO₃ is indexed in C2/c, with a = 8.307 Å, b = 4.961 Å, c = 6.047 Å, β = 114.2°, as DFT relaxed it. It started from the Crystallography Open Database's entry 9009642, which PET-MAD relaxed first."], "structure_relaxed_by_PET_MAD": {"cell_angstrom": [[7.132, 4.259, 0.0], [-7.381, 4.259, 0.0], [0.0, 0.0, 28.622]], "elements": ["Li", "Li", "Li", "O", "O", "O", "C", "C", "C", "O", "O", "O", "O", "O", "O", "Li", "Li", "Li", "Li", "Li", "Li", "O", "O", "O", "C", "C", "C", "O", "O", "O", "O", "O", "O", "Li", "Li", "Li", "Li", "Li", "Li", "O", "O", "O", "C", "C", "C", "O", "O", "O", "O", "O", "O", "Li", "Li", "Li", "Li", "Li", "Li", "O", "O", "O", "C", "C", "C", "O", "O", "O", "O", "O", "O", "Li", "Li", "Li", "Ni", "Ni", "Ni", "Ni", "Ni", "Ni", "Ni", "Ni", "Ni", "Ni", "Ni", "Ni", "Ni", "Ni", "Ni", "Ni", "Ni", "Ni", "Ni", "Ni", "Ni", "Ni", "Ni", "Ni", "Ni", "Ni", "Ni", "Ni", "Ni", "Ni", "Ni", "Ni", "Ni", "Ni", "Ni", "Ni", "Ni", "Ni", "Ni", "Ni", "Ni", "Ni", "Ni", "Ni", "Ni", "Ni", "Ni", "Ni", "Ni", "Ni", "Ni", "Ni"], "positions_angstrom": [[0.635, 6.586, 5.521], [3.178, 2.327, 5.521], [-1.66, 2.327, 5.521], [-0.042, 8.308, 5.5], [2.502, 4.049, 5.5], [-2.336, 4.049, 5.5], [-1.753, 5.158, 5.733], [0.791, 0.899, 5.733], [3.085, 5.158, 5.733], [2.445, 6.263, 5.687], [-2.393, 6.263, 5.687], [0.15, 2.003, 5.687], [-0.486, 5.168, 6.04], [-5.324, 5.168, 6.04], [4.352, 5.168, 6.04], [-4.075, 3.711, 6.153], [5.601, 3.711, 6.153], [0.763, 3.711, 6.153], [-0.225, 5.33, 8.017], [-5.063, 5.33, 8.017], [4.613, 5.33, 8.017], [-3.791, 3.892, 8.146], [5.884, 3.892, 8.146], [1.046, 3.892, 8.146], [-0.247, 8.139, 8.468], [2.296, 3.88, 8.468], [-2.542, 3.88, 8.468], [0.411, 7.048, 8.451], [2.955, 2.788, 8.451], [-1.883, 2.788, 8.451], [-1.959, 4.982, 8.811], [0.584, 0.723, 8.811], [2.879, 4.982, 8.811], [2.212, 6.793, 8.936], [-2.626, 6.793, 8.936], [-0.082, 2.534, 8.936], [-1.588, 5.137, 10.761], [0.94, 0.877, 10.8], [3.225, 5.153, 10.777], [-4.578, 2.704, 10.921], [-2.25, 6.949, 10.903], [0.274, 2.693, 10.919], [-3.979, 3.803, 11.245], [5.685, 3.79, 11.287], [0.863, 3.796, 11.249], [0.218, 4.892, 11.232], [-4.624, 4.901, 11.242], [5.015, 4.873, 11.29], [-0.464, 8.052, 11.679], [2.11, 3.782, 11.59], [-2.728, 3.784, 11.567], [0.819, 6.602, 11.744], [3.389, 2.348, 11.691], [-1.472, 2.329, 11.708], [-0.124, 8.254, 13.673], [2.41, 4.043, 13.56], [-2.395, 3.99, 13.542], [1.123, 6.802, 13.74], [3.732, 2.603, 13.71], [-1.17, 2.498, 13.695], [2.396, 6.846, 13.988], [-2.434, 6.79, 14.108], [0.094, 2.546, 13.984], [-1.756, 5.732, 13.983], [0.766, 1.459, 14.039], [3.066, 5.757, 14.002], [-4.163, 3.711, 14.188], [5.514, 3.601, 14.635], [0.659, 3.671, 14.194], [0.043, 5.414, 14.476], [-4.814, 5.458, 14.435], [4.836, 5.434, 14.465], [-1.777, 7.75, 16.66], [-0.148, 9.375, 17.038], [-2.405, 10.035, 17.103], [-4.653, 10.676, 17.056], [0.478, 7.079, 17.028], [1.481, 11.009, 17.058], [-0.78, 11.67, 17.047], [-3.031, 12.321, 17.044], [2.105, 8.716, 17.068], [-4.029, 8.392, 17.061], [0.85, 13.301, 17.063], [5.976, 9.699, 17.04], [3.733, 10.357, 17.074], [-0.886, 6.778, 19.011], [0.756, 8.398, 19.085], [-1.493, 9.037, 19.044], [-3.749, 9.708, 19.101], [-6.009, 10.368, 19.083], [2.384, 10.04, 19.094], [0.127, 10.69, 19.085], [-2.118, 11.35, 19.094], [3.01, 7.74, 19.091], [4.02, 11.681, 19.054], [1.758, 12.329, 19.094], [-0.498, 12.993, 19.086], [4.636, 9.383, 19.092], [0.049, 5.785, 21.121], [1.676, 7.424, 21.121], [-0.576, 8.079, 21.121], [-2.828, 8.734, 21.121], [-5.08, 9.389, 21.121], [3.303, 9.062, 21.121], [1.051, 9.717, 21.121], [-1.201, 10.372, 21.121], [-3.453, 11.028, 21.121], [4.93, 10.7, 21.121], [2.678, 11.355, 21.121], [0.425, 12.01, 21.121], [-1.827, 12.666, 21.121], [-1.869, 7.751, 23.122], [-0.242, 9.389, 23.122], [-2.494, 10.045, 23.122], [-4.746, 10.7, 23.122], [0.383, 7.096, 23.122], [1.385, 11.028, 23.122], [-0.868, 11.683, 23.122], [-3.12, 12.338, 23.122], [2.01, 8.734, 23.122], [-4.121, 8.406, 23.122], [0.759, 13.321, 23.122], [5.889, 9.717, 23.122], [3.637, 10.372, 23.122]]}, "structure_relaxed_by_DFT": {"cell_angstrom": [[7.132, 4.259, 0.0], [-7.381, 4.259, 0.0], [0.0, 0.0, 28.622]], "elements": ["Li", "Li", "Li", "O", "O", "O", "C", "C", "C", "O", "O", "O", "O", "O", "O", "Li", "Li", "Li", "Li", "Li", "Li", "O", "O", "O", "C", "C", "C", "O", "O", "O", "O", "O", "O", "Li", "Li", "Li", "Li", "Li", "Li", "O", "O", "O", "C", "C", "C", "O", "O", "O", "O", "O", "O", "Li", "Li", "Li", "Li", "Li", "Li", "O", "O", "O", "C", "C", "C", "O", "O", "O", "O", "O", "O", "Li", "Li", "Li", "Ni", "Ni", "Ni", "Ni", "Ni", "Ni", "Ni", "Ni", "Ni", "Ni", "Ni", "Ni", "Ni", "Ni", "Ni", "Ni", "Ni", "Ni", "Ni", "Ni", "Ni", "Ni", "Ni", "Ni", "Ni", "Ni", "Ni", "Ni", "Ni", "Ni", "Ni", "Ni", "Ni", "Ni", "Ni", "Ni", "Ni", "Ni", "Ni", "Ni", "Ni", "Ni", "Ni", "Ni", "Ni", "Ni", "Ni", "Ni", "Ni", "Ni", "Ni", "Ni"], "positions_angstrom": [[0.635, 6.586, 5.521], [3.178, 2.327, 5.521], [-1.66, 2.327, 5.521], [-0.042, 8.308, 5.5], [2.502, 4.049, 5.5], [-2.336, 4.049, 5.5], [-1.753, 5.158, 5.733], [0.791, 0.899, 5.733], [3.085, 5.158, 5.733], [2.445, 6.263, 5.687], [-2.393, 6.263, 5.687], [0.15, 2.003, 5.687], [-0.486, 5.168, 6.04], [-5.324, 5.168, 6.04], [4.352, 5.168, 6.04], [-4.075, 3.711, 6.153], [5.601, 3.711, 6.153], [0.763, 3.711, 6.153], [-0.225, 5.33, 8.017], [-5.063, 5.33, 8.017], [4.613, 5.33, 8.017], [-3.791, 3.892, 8.146], [5.884, 3.892, 8.146], [1.046, 3.892, 8.146], [-0.247, 8.139, 8.468], [2.296, 3.88, 8.468], [-2.542, 3.88, 8.468], [0.411, 7.048, 8.451], [2.955, 2.788, 8.451], [-1.883, 2.788, 8.451], [-1.959, 4.982, 8.811], [0.584, 0.723, 8.811], [2.879, 4.982, 8.811], [2.212, 6.793, 8.936], [-2.626, 6.793, 8.936], [-0.082, 2.534, 8.936], [-1.582, 5.137, 10.744], [0.942, 0.876, 10.78], [3.229, 5.152, 10.757], [-4.573, 2.698, 10.897], [-2.248, 6.944, 10.878], [0.275, 2.687, 10.897], [-3.976, 3.801, 11.216], [5.689, 3.789, 11.254], [0.868, 3.792, 11.216], [0.225, 4.89, 11.204], [-4.623, 4.898, 11.217], [5.021, 4.873, 11.259], [-0.456, 8.047, 11.635], [2.12, 3.773, 11.541], [-2.722, 3.782, 11.527], [0.824, 6.6, 11.707], [3.395, 2.341, 11.657], [-1.468, 2.329, 11.677], [-0.141, 8.246, 13.612], [2.415, 4.031, 13.497], [-2.4, 3.987, 13.49], [1.116, 6.8, 13.679], [3.725, 2.595, 13.636], [-1.178, 2.501, 13.643], [2.392, 6.836, 13.92], [-2.437, 6.789, 14.037], [0.09, 2.539, 13.922], [-1.763, 5.724, 13.932], [0.75, 1.445, 13.992], [3.056, 5.743, 13.932], [-4.164, 3.698, 14.133], [5.503, 3.602, 14.556], [0.665, 3.662, 14.118], [0.039, 5.398, 14.384], [-4.819, 5.442, 14.319], [4.828, 5.428, 14.394], [-1.806, 7.757, 16.644], [-0.175, 9.379, 17.051], [-2.431, 10.041, 17.104], [-4.684, 10.684, 17.064], [0.449, 7.089, 17.047], [1.452, 11.015, 17.065], [-0.807, 11.679, 17.064], [-3.056, 12.323, 17.055], [2.081, 8.725, 17.071], [-4.052, 8.399, 17.068], [0.826, 13.306, 17.071], [5.948, 9.71, 17.048], [3.707, 10.364, 17.085], [-0.88, 6.777, 19.028], [0.754, 8.402, 19.098], [-1.493, 9.045, 19.051], [-3.744, 9.711, 19.11], [-6.001, 10.369, 19.095], [2.384, 10.043, 19.104], [0.13, 10.697, 19.095], [-2.12, 11.354, 19.107], [3.01, 7.748, 19.098], [4.022, 11.683, 19.057], [1.76, 12.336, 19.105], [-0.496, 12.995, 19.098], [4.638, 9.389, 19.102], [0.068, 5.79, 21.144], [1.694, 7.429, 21.144], [-0.558, 8.084, 21.144], [-2.81, 8.739, 21.144], [-5.062, 9.394, 21.144], [3.321, 9.067, 21.144], [1.069, 9.722, 21.144], [-1.183, 10.377, 21.144], [-3.435, 11.033, 21.144], [4.948, 10.705, 21.144], [2.696, 11.36, 21.144], [0.444, 12.016, 21.144], [-1.808, 12.671, 21.144], [-1.85, 7.756, 23.145], [-0.224, 9.394, 23.145], [-2.476, 10.05, 23.145], [-4.728, 10.705, 23.145], [0.402, 7.101, 23.145], [1.403, 11.033, 23.145], [-0.849, 11.688, 23.145], [-3.101, 12.343, 23.145], [2.028, 8.739, 23.145], [-4.102, 8.412, 23.145], [0.778, 13.326, 23.145], [5.907, 9.722, 23.145], [3.655, 10.377, 23.145]]}, "notes_on_the_results": {"warnings": ["The ceramic's top, from which the height is taken, is at its highest O, and 0.36 Å above the bare face's. Of the atoms in its outer 1 Å, 1 of 9 O has risen by 0.36 Å and 3 of 6 Li have risen by 0.17 to 0.23 Å. The rest have kept their heights within 0.1 Å."]}, "run_times": ["search of a film's placings with PET-MAD (124 atoms): 94 s on 16 vCPUs (Intel Xeon).", "r²SCAN+rVV10 relaxation of a slab (124 atoms): 340 s on 60 vCPUs (Intel Xeon).", "r²SCAN+rVV10 relaxation of a slab, 4 runs (52 to 72 atoms): 60 to 760 s each on 16 vCPUs (AMD EPYC, Intel Xeon).", "r²SCAN+rVV10 levels of a slab (124 atoms): 112 s on 60 vCPUs (AMD EPYC)."]}